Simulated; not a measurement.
{"formula": "YCu4Au8", "space_group": "I4/mmm", "property": "Mössbauer parameters", "of": {"nucleus": "197Au"}, "method": {"name": "r²SCAN", "program": "dft", "known_error": "Those of linear gold(I) were 11 to 38% too small, and those of square-planar gold(III) up to 1.9 mm/s off, most of all where the measured one is near zero."}, "notes": ["Spin–orbit coupling is left out, which can move the gradients at and beside Au. In our tests it moved some heavy elements' by next to nothing, and Bi's in Bi₂Se₃ by over half."], "values": {"sites": {"Au1": {"isomer_shift_mm_per_s": null, "quadrupole_splitting_mm_per_s": 1.68, "Vzz_1e21_V_per_m2": 15.7, "asymmetry": 0.25, "Vzz_axis": "at right angles to c (along its bonds to Au and Y)"}, "Au2": {"isomer_shift_mm_per_s": null, "quadrupole_splitting_mm_per_s": -1.6, "Vzz_1e21_V_per_m2": -14.8, "asymmetry": 0.39, "Vzz_axis": "at right angles to c"}}}, "structure": {"cell": {"a": 9.082, "c": 5.243}, "sites": [["Y", "2a", 0, 0, 0], ["Cu", "8f", 0.25, 0.25, 0.25], ["Au", "8i", 0.3356, 0, 0], ["Au", "8j", 0.2813, 0.5, 0]], "relaxed_in": "r²SCAN", "starting_structure": "a calculated one from the Alexandria database"}, "ground_state": {"method": "r²SCAN", "program": "dft", "energy_above_hull_meV_per_atom": 0, "magnetic_order": "none"}, "notes_on_the_results": {"notes": ["The parameters are for atoms at rest. Velocities are for the γ ray of 77.3 keV. The splitting has the sign of eQVzz, for the ground level's tabulated quadrupole moment Q of +547 mb (Stone, IAEA, INDC(NDS)-0833, 2021). A site's number counts its element's sites in the structure's order.", "At Au1 the isomer shift comes out as +1.80 mm/s.", "At Au2 the isomer shift comes out as +1.92 mm/s.", "By Löwdin's projections in the DFT code, Au1's d orbitals hold 9.76 electrons, and dxy + dx²−y² − (dxz + dyz)/2 − dz² is +0.02, with z along the axis of Vzz; Au2's d orbitals hold 9.73 electrons, and dxy + dx²−y² − (dxz + dyz)/2 − dz² is +0.01, with z along the axis of Vzz. These counts move charge from anions to cations, so they compare only between sites with like neighbours, and to about 0.03 electron. A positive imbalance makes Vzz more positive, but uneven p orbitals, which aren't counted, often outweigh it.", "The isomer shift is against a source in Pt, from the density at the nucleus by a straight line that is fitted to the measured shifts of 12 sites. It misses those by nearly a fifth of their range, so the shift isn't given as a value."]}, "run_times": {"this_property": ["r²SCAN single point with electric field gradients (13 atoms, 864 k-points): 2.8 min on 4 vCPUs (Intel Xeon).", "r²SCAN single point with electric field gradients on a coarser k-mesh as a check (13 atoms, 384 k-points): 42 s on 4 vCPUs (Intel Xeon).", "r²SCAN single point (13 atoms, 384 k-points): 52 s on 4 vCPUs (Intel Xeon).", "Together these used 18 vCPU-minutes."]}}